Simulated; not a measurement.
{"formula": "Y3Cu2Ga9", "space_group": "Immm", "property": "Bader charges", "method": {"name": "r²SCAN, with Bader's analysis of the density", "program": "our DFT code", "known_error": "In our tests on over 100 crystals, our DFT code's and VASP's mean charges of an element differed by 0.01 e in the median, and by about 0.3 e at most, in perchlorates, where our DFT code's match a calculation with all the electrons."}, "notes": ["Sites are numbered by element in the order of the structure's list, and are given only where an element's atoms differ by 0.05 e or more.", "A Bader charge is not an oxidation state: in a salt it's usually smaller, and in an alloy it also counts how the atoms share the space.", "Our own script averages the atoms' charges, and gives any maximum of the density on a bond between two like atoms of a non-metal or metalloid to those atoms.", "Electrons between the atoms, as in an electride, count as an atom's unless the density has a maximum there."], "values": {"mean_charges_e": {"Y": 1.58, "Cu": -0.44, "Ga": -0.43}, "charges_of_unlike_sites_e": {"Ga1": -0.48, "Ga2": -0.31, "Ga3": -0.54}, "mean_basin_volumes_Å3": {"Y": 16.0, "Cu": 15.5, "Ga": 18.9}}, "structure": {"cell": {"a": 4.148, "b": 9.889, "c": 12.143}, "sites": [["Y", "2a", 0, 0, 0], ["Y", "4i", 0, 0, 0.3199], ["Cu", "4h", 0, 0.2221, 0.5], ["Ga", "2d", 0.5, 0, 0.5], ["Ga", "8l", 0, 0.2776, 0.1301], ["Ga", "8l", 0, 0.3719, 0.3374]], "relaxed_in": "r²SCAN", "starting_structure": "a calculated one from the Materials Project"}, "ground_state": {"method": "r²SCAN", "program": "our DFT code", "energy_above_hull_meV_per_atom": 18, "magnetic_order": "none"}, "run_times": {"this_property": ["Our DFT code, r²SCAN single point with Bader charges (14 atoms, 375 k-points): 21 s on 16 vCPUs (AMD EPYC)."]}}